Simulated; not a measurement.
{"formula": "KGe2VCl8", "space_group": "P-1", "property": "Bader charges", "method": {"name": "r²SCAN+U+rVV10 (U = 1 eV on V), with Bader's analysis of the density", "program": "our DFT code", "known_error": "In our tests on over 100 crystals, our DFT code's and VASP's mean charges of an element differed by 0.01 e in the median, and by about 0.3 e at most, in perchlorates, where our DFT code's match a calculation with all the electrons."}, "notes": ["A Bader charge is not an oxidation state: in a salt it's usually smaller, and in an alloy it also counts how the atoms share the space.", "Our own script averages the atoms' charges, and gives any maximum of the density on a bond between two like atoms of a non-metal or metalloid to those atoms.", "The remaining notes are on the crystal's structure and ground state.", "In our tests on five chlorides and bromides, the gap in r²SCAN with a U was up to 1.5 eV too narrow.", "r²SCAN+U+rVV10 can choose the wrong magnetic order, or give one to a crystal that really has none."], "caution": "The crystal's structure or ground state is in some doubt; see the notes after the results.", "structure": {"cell": {"a": 6.398, "b": 6.88, "c": 8.07, "alpha": 90.82, "beta": 90.56, "gamma": 121.03}, "sites": [["K", "1a", 0, 0, 0], ["Ge", "2i", 0.3302, 0.6652, 0.6662], ["V", "1b", 0, 0, 0.5], ["Cl", "2i", 0.0624, 0.7616, 0.319], ["Cl", "2i", 0.263, 0.325, 0.3296], ["Cl", "2i", 0.3401, 0.6819, 0.9442], ["Cl", "2i", 0.3337, 0.0682, 0.6685]], "relaxed_in": "r²SCAN+U+rVV10 (U = 1 eV on V)", "starting_structure": "a calculated one from the Alexandria database"}, "values": {"mean_charges_e": {"K": 0.89, "Ge": 1.18, "V": 1.76, "Cl": -0.63}, "mean_basin_volumes_Å3": {"K": 22.6, "Ge": 18.6, "V": 9.2, "Cl": 29.4}}, "ground_state": {"method": "r²SCAN+U+rVV10", "program": "our DFT code", "energy_above_hull_meV_per_atom": 57, "magnetic_order": "ferromagnetic", "kind_of_order_is_decided_in_this_method": false}, "notes_on_the_results": {"notes": ["The remaining notes are on the crystal's structure and ground state.", "The crystal's relaxation moved far from the starting structure.", "The crystal's strongest bonds, judged by their lengths, formed layers before its relaxation, and now form a three-dimensional network.", "The magnetic order is undecided, since the lowest states are too close to rank with confidence.", "The gap depends on the order: in r²SCAN+U+rVV10 and on the same k-points, another state, with opposed spins and no net moment, has a gap that is 0.24 eV wider."]}, "run_times": {"this_property": ["Our DFT code, r²SCAN+U+rVV10 single point with Bader charges (12 atoms, 144 k-points, spin-polarised): 91 s on 16 vCPUs (Intel Xeon)."]}}